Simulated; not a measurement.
{"material": "amorphous Al₆₅Na₃₅ oxide", "nominal_atomic_percent": {"Al": 30.23, "Na": 16.28, "O": 53.49}, "how_its_cells_were_made": "The learned potential PET-MAD-S 1.6 cooled 6 melts of about 100 atoms (starting temperature 3400 to 3700 K) at 75 to 81 K/ps, with its pressure corrected to DFT's, to 45% of their starting temperature, and then to 300 K in a few ps. VASP, in r²SCAN+rVV10 without spin, then relaxed each glass's atoms and volume at 0 K. Springs kept the hot anions from pairing. So fast a quench leaves more disorder than a real glass has, and the composition may really crystallise or unmix.", "cell": "Number 5 of 6. One cell's values scatter about the glass's.", "atoms_in_the_cell": {"Al": 31, "Na": 17, "O": 55}, "structure": {"method": "A learned potential's quench, last relaxed in r²SCAN+rVV10 by our DFT code.", "cubic_cell_side_angstrom": 10.987, "positions_angstrom": {"Al": [[0.42, 2.29, 5.78], [7.72, 4.05, 2.88], [5.44, 5.57, 9.66], [10.16, 10.68, 7.15], [2.69, 5.28, 8.56], [5.08, 0.04, 9.06], [3.52, 1.24, 5.92], [6.52, 5.52, 6.86], [7.69, 10.19, 8.5], [8.07, 10.07, 2.26], [6.69, 0.47, 0.59], [7.64, 10.54, 5.33], [10.17, 2.81, 2.92], [10.98, 6.38, 9.06], [8.69, 6.88, 2.24], [7.98, 2.86, 5.54], [10.44, 10.8, 4.09], [8.08, 7.02, 9.01], [5.02, 9.75, 6.25], [2.91, 6.24, 3.76], [3.8, 7.19, 6.24], [9.47, 2.0, 8.36], [10.46, 9.24, 9.67], [5.3, 3.82, 4.48], [9.04, 1.96, 0.51], [0.91, 5.68, 6.2], [0.56, 0.15, 1.36], [3.42, 0.68, 0.32], [0.66, 5.6, 2.86], [3.48, 2.24, 8.8], [5.6, 2.69, 10.84]], "Na": [[9.42, 4.92, 7.15], [2.91, 3.91, 5.89], [0.86, 3.07, 10.56], [1.54, 0.19, 9.13], [0.54, 8.19, 1.28], [5.98, 7.39, 4.16], [2.74, 9.79, 3.48], [2.2, 2.32, 3.08], [3.03, 8.37, 9.32], [6.43, 8.58, 0.3], [3.24, 5.3, 0.58], [6.02, 2.57, 7.31], [5.62, 0.94, 3.58], [10.09, 4.85, 0.37], [9.47, 8.02, 6.38], [7.89, 4.04, 9.58], [1.88, 9.62, 6.48]], "O": [[10.3, 6.39, 2.12], [6.11, 4.67, 8.32], [10.6, 1.62, 4.25], [2.32, 0.4, 1.63], [6.33, 9.41, 5.13], [0.15, 10.32, 10.88], [0.21, 9.72, 8.16], [10.9, 6.57, 7.29], [9.73, 2.69, 9.96], [3.82, 6.23, 9.48], [2.02, 1.85, 5.35], [5.22, 4.35, 10.93], [1.19, 6.05, 4.5], [7.54, 5.81, 2.84], [3.19, 3.72, 8.07], [4.99, 1.35, 0.85], [6.2, 3.26, 3.1], [10.77, 1.45, 7.22], [0.42, 4.01, 6.17], [1.19, 5.15, 9.47], [7.25, 2.16, 10.97], [8.87, 3.39, 1.68], [3.93, 4.85, 4.03], [4.62, 2.49, 5.4], [7.86, 6.58, 7.29], [3.79, 10.41, 10.11], [8.7, 10.37, 3.88], [2.63, 1.91, 10.28], [6.65, 6.79, 10.0], [5.29, 6.4, 6.1], [7.32, 1.26, 5.35], [3.45, 0.88, 7.68], [0.32, 7.75, 10.05], [10.66, 1.69, 1.47], [8.51, 10.0, 6.77], [8.34, 8.43, 1.74], [6.72, 4.19, 5.62], [0.27, 10.09, 2.74], [3.9, 8.68, 7.12], [5.98, 10.45, 7.64], [3.45, 7.67, 4.56], [10.9, 10.18, 5.61], [2.14, 6.31, 2.18], [8.48, 0.33, 1.07], [9.34, 5.86, 9.5], [0.55, 3.9, 2.67], [6.58, 10.55, 10.01], [9.0, 0.37, 8.7], [5.16, 1.88, 9.27], [8.49, 2.95, 7.26], [2.53, 6.06, 6.91], [3.94, 10.71, 5.23], [8.89, 3.52, 4.16], [6.36, 10.34, 1.96], [8.67, 8.73, 9.21]]}}, "density": {"method": "The volume that VASP's r²SCAN+rVV10 gave after the learned potential's quench.", "known_error": "It was 4% from the measured density (root mean square) in 45 oxide glasses and dense films.", "g_per_cm3": 2.64}, "thermal_conductivity": {"method": "Calculated by the harmonic theory of Allen and Feldman, in r²SCAN+rVV10 without spin, by our plane-wave PAW DFT code. That relaxed the cell's atoms again at its volume, to 0.003 eV/Å, and found its force constants by perturbation theory, at 500 eV and Γ. They were interpolated to 4×4×4 wavevectors, with the long-ranged forces of the Born charges. A mode's diffusivity sums its couplings to the others by the heat flux, and we gave that sum's delta function a Gaussian's standard deviation of 1.2 meV, which is four spacings of the lower half of the modes. The modes have Bose–Einstein statistics, and the structure is frozen at every temperature. Anharmonicity, the long free paths of sound waves, any electrons' heat and a film's interfaces are left out.", "known_error": "It usually reads low, and it failed its check on films. For about 55 bulk oxide glasses at room temperature, it gave a median 0.8 of the measured value, and 0.65 to 1.1 for eight in ten. About a quarter of those were measured as diffusivities, which we multiplied by our own heat capacities. For 19 oxide and nitride films the median was 0.8 too, but that range was 0.5 to 1.6, and it predicted the changes between one laboratory's films no better than assuming none. In–Zn and In–Ga–Zn oxides read 0.45 to 0.75, and no oxide of Hf or Zr could be checked. Other temperatures are nearly unchecked, and the cold values can be much lower still, as Si₃N₄'s was at 100 K.", "at_300_k_w_per_m_k": 1.03, "along_x_y_and_z_at_300_k_w_per_m_k": [1.17, 0.946, 0.973], "by_temperature_w_per_m_k": {"100 K": 0.496, "150 K": 0.708, "200 K": 0.854, "250 K": 0.956, "300 K": 1.03, "400 K": 1.12, "500 K": 1.18, "600 K": 1.21}}, "dielectric_response": {"method": "Perturbation theory in r²SCAN+rVV10 by our DFT code, on a shifted 2×2×2 mesh, with the ions' part from the harmonic modes at Γ. One soft mode can dominate that part in a cell.", "known_error": "These weren't themselves checked against measurements. In 356 oxide cells both constants were a median 2% above those of a method in VASP, whose static constant erred by about 25% against measured oxides. That one was 1.6 to 1.8 times too high for five of nine films with much La or Zr, and only 0.4 to 0.6 of the four highest measured constants, those of Nb₂O₅, SrTa₂O₆, LaLuO₃ and a bismuth borate.", "electronic_dielectric_constant": 2.47, "static_dielectric_constant": 7.45, "mean_born_charges_e": {"Al": 2.46, "Na": 1.06, "O": -1.72}}, "run_times": ["r²SCAN+rVV10 relaxation, perturbation theory with a field and Allen–Feldman sums in our DFT code (103 atoms): 487 s on 16 vCPUs (AMD EPYC)."]}